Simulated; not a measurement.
{"film": "amorphous InGaZnO₄ of low density (5.24 g/cm³)", "defect": "an oxygen vacancy", "method": "Plane-wave PAW DFT in VASP 6.6.1, with the potentials In_d, Ga_d_GW, Zn, O and H, at 450 eV, in a periodic amorphous cell of about 72 metal atoms, made self-consistent at the one k-point (¼, ¼, ¼). Each run begins with a rough one in PBEsol, which in a charged cell gives a BRMIX warning, as it starts from neutral atoms. Every run is a single point at a structure that r²SCAN relaxed in our DFT code, in a cell that a learned potential had quenched. A defect's structure is a minimum from a search about one site. It needn't be the lowest there, nor its charge the stable one. The cell has one defect for about 100 O, and a uniform background cancels any charge. Its O are matched to the perfect film's by the least movement, which also names any vacant site, and a distance from the defect is from the nearest of that site and its H. The O K edge is the absorption of X-rays by one O's 1s electron, in the dipole approximation, as the mean of three polarisations. The cell is made self-consistent, without spin, with a whole 1s electron or half of one taken from that O and from the cell, in the meta-GGA r²SCAN or LAK. With that density held, the empty levels are found at four special k-points. A line's energy is its level, plus the cost in total energy of the whole hole in the same functional, plus one constant for each method, which puts crystalline ZnO's highest peak at 537.6 eV, the median of seven published spectra, which span 1.1 eV. Lines are Gaussians, 1 eV wide at half height, and there are no vibrations or excitations of a second electron. Everything is for 528 to 548 eV. The edge is where the cross-section first reaches 0.25 Mb, the mean energy is weighted by it, and a peak is a maximum that stands out by 3% of the highest. An initial-state shift is the depth of r²SCAN's 1s level with no hole, less the mean in the perfect cell. For that, the levels of the half of the atoms that lie furthest from the defect are aligned with the perfect cell's. The O is the hydroxyl's, or at a vacancy the one within 4 Å whose level the vacancy changes most, up or down. It's compared with the O at the same site of the perfect film. A film's spectrum would be the mean over all its O. The initial-state shifts aren't corrected for the charged defect's periodic images or background. In, Ga and Zn count as bonded to O within 2.65, 2.35 and 2.5 Å, and to H within 2.45, 2.2 and 2.25, and H to O within 1.3.", "film's_making": "The film is modelled by 8 cubic, periodic and stoichiometric cells of 168 atoms, with no surface and no hydrogen of their own. A learned potential cooled each from a melt, at 10 K/ps from 1,900 to 700 K, in a swollen box that it then released, which left it less dense, with wider voids. r²SCAN relaxed the cells to zero pressure, though a cube keeps a shear stress of about 1 GPa, and aged them: it put a vacancy (neutral, and +2) or a proton at each O, or a hydride beside each metal atom, relaxed, undid that and relaxed again, and kept any form that was over 0.04 eV lower with no O–O or metal–metal bond. A wider search can still find lower ones. A sputtered or ALD film isn't made so, and its structure may differ.", "known_errors": "At three sites in r²SCAN with a whole hole, a 3×3×3 mesh in place of the four k-points changed the cross-section by 1% on average, and moved the edge and peaks by at most 0.1 eV, though a faint peak can come or go. No larger cell was tried, and no second code has repeated a spectrum.", "lab_check": "Six measured peaks of crystalline β-Ga₂O₃, In₂O₃ and Mg(OH)₂ were compared with our nearest ones. On the scale that we had fixed beforehand, from the highest peaks of ZnO and MgO, r²SCAN's with a whole hole were 1.0 eV off on average, or 30% of the peaks' spacing, which misses our bar of 15%. That matched different peaks of MgO, so after seeing the spectra we set the scale here on ZnO alone. On it the miss is 0.5 eV (15%) with a whole hole in either functional, which is no fresh test. Half a hole does as well on the oxides, but gives no separate first peak in the hydroxide. The heights weren't checked, and we found no measured spectrum of a film like these or of a defect.", "series": "O K edges: oxygen vacancies in amorphous InGaZnO₄ of low density (5.24 g/cm³)", "cell": {"name": "cell 6, site 94", "atoms_with_no_defect": "In24 Ga24 Zn24 O96", "side_Å": 13.49, "film's_density_g/cm³": 5.24}, "charge": "+2", "metals_about_the_vacant_site_in_the_perfect_film": "In2Zn2", "atoms_within_4_Å_of_the_defect_or_described_below,_by_their_numbers_in_this_cell,_xyz_in_Å": "the vacant site: 0.00 0.00 0.00; O 121: 1.20 -1.49 -1.30; O 163: -1.67 0.74 -1.44; In 14: -0.52 -0.76 -2.21; Zn 68: 1.53 -1.84 0.45; O 118: -1.65 -1.27 1.45; Zn 71: 1.79 1.44 1.08; O 160: 0.07 1.48 2.14; In 7: -1.96 0.80 1.62; O 115: 2.43 -0.40 1.46; O 87: 2.69 1.54 -0.71; O 88: -1.74 2.73 0.64; Ga 35: -1.70 2.67 -1.25; O 102: 0.01 2.81 -2.26; Ga 26: -0.29 3.33 1.63; O 103: 1.42 -2.81 2.02; In 9: -0.60 -2.52 2.78; O 131: -3.73 0.29 0.67; O 101: 0.44 0.22 -3.84; Ga 34: -3.41 -1.77 0.68; O 150: 1.36 3.60 0.82", "O": "atom 121", "is": "the most changed O within 4 Å", "neighbours_(and_how_many_O_each_metal_has)": "Zn at 1.81 Å (3 O), Ga at 1.84 Å (4 O), In at 2.07 Å (4 O)", "from_the_defect_Å": 2.31, "in_the_perfect_film": "Ga at 1.79 Å (4 O), Zn at 1.87 Å (4 O), In at 2.15 Å (5 O)", "moved_from_there_Å": 0.46, "initial-state_shift_in_r²SCAN_eV": 0.75, "of_which_the_change_from_the_perfect_film_eV": 0.88, "absorption_in_the_perfect_film": {"cross-section_in_Mb_at_every_0.5_eV_from_528_eV": {"r²SCAN, whole hole": "0.00 0.00 0.00 0.00 0.00 0.01 0.02 0.07 0.17 0.34 0.59 0.85 1.00 1.01 1.08 1.10 1.00 0.82 0.66 0.59 0.56 0.53 0.56 0.53 0.50 0.48 0.42 0.37 0.38 0.44 0.46 0.44 0.46 0.48 0.47 0.44 0.42 0.39 0.36 0.34 0.37", "r²SCAN, half a hole": "0.00 0.00 0.00 0.00 0.00 0.02 0.05 0.09 0.17 0.29 0.45 0.68 0.84 0.96 1.05 1.11 1.16 1.08 0.93 0.79 0.72 0.74 0.73 0.68 0.68 0.62 0.52 0.47 0.48 0.49 0.50 0.55 0.59 0.57 0.54 0.51 0.49 0.44 0.41 0.42 0.45", "LAK, whole hole": "0.00 0.00 0.00 0.00 0.00 0.01 0.03 0.08 0.19 0.38 0.65 0.90 1.01 0.99 1.04 1.01 0.91 0.77 0.62 0.56 0.52 0.53 0.56 0.50 0.46 0.44 0.40 0.36 0.36 0.40 0.44 0.45 0.46 0.46 0.45 0.42 0.41 0.39 0.36 0.36 0.38"}, "peaks_in_eV_(and_Mb)": {"r²SCAN, whole hole": "535.3 (1.11), 544.4 (0.48)", "r²SCAN, half a hole": "536.0 (1.16), 544.0 (0.59)", "LAK, whole hole": "535.1 (1.05), 538.9 (0.56), 544.3 (0.46)"}, "edge_eV": {"r²SCAN, whole hole": 532.28, "r²SCAN, half a hole": 532.36, "LAK, whole hole": 532.19}, "mean_energy_eV": {"r²SCAN, whole hole": 538.77, "r²SCAN, half a hole": 539.11, "LAK, whole hole": 538.72}}, "absorption_with_the_defect": {"cross-section_in_Mb_at_every_0.5_eV_from_528_eV": {"r²SCAN, whole hole": "0.00 0.00 0.00 0.00 0.00 0.00 0.00 0.02 0.08 0.26 0.60 0.91 0.98 0.94 0.99 1.12 1.12 1.00 0.88 0.77 0.64 0.56 0.50 0.44 0.44 0.44 0.43 0.38 0.33 0.31 0.32 0.33 0.34 0.35 0.39 0.44 0.46 0.46 0.46 0.42 0.37", "r²SCAN, half a hole": "0.00 0.00 0.00 0.00 0.00 0.00 0.01 0.05 0.12 0.24 0.43 0.64 0.82 0.86 0.87 1.05 1.22 1.30 1.26 1.10 0.92 0.80 0.69 0.61 0.59 0.59 0.55 0.47 0.41 0.39 0.40 0.39 0.40 0.42 0.46 0.48 0.48 0.50 0.51 0.47 0.43", "LAK, whole hole": "0.00 0.00 0.00 0.00 0.00 0.00 0.01 0.05 0.12 0.35 0.74 0.96 0.92 0.88 0.97 1.10 1.06 0.90 0.79 0.71 0.62 0.56 0.49 0.44 0.43 0.41 0.40 0.36 0.31 0.30 0.31 0.34 0.35 0.36 0.38 0.41 0.43 0.45 0.45 0.40 0.35"}, "peaks_in_eV_(and_Mb)": {"r²SCAN, whole hole": "533.9 (0.98), 535.7 (1.14), 546.8 (0.46)", "r²SCAN, half a hole": "536.6 (1.30), 546.8 (0.51)", "LAK, whole hole": "533.6 (0.97), 535.6 (1.11), 546.8 (0.45)"}, "edge_eV": {"r²SCAN, whole hole": 532.49, "r²SCAN, half a hole": 532.53, "LAK, whole hole": 532.33}, "mean_energy_eV": {"r²SCAN, whole hole": 538.71, "r²SCAN, half a hole": 539.04, "LAK, whole hole": 538.6}}, "change_from_the_perfect_film_eV": {"edge": {"r²SCAN, whole hole": 0.21, "r²SCAN, half a hole": 0.17, "LAK, whole hole": 0.13}, "mean energy": {"r²SCAN, whole hole": -0.06, "r²SCAN, half a hole": -0.07, "LAK, whole hole": -0.11}}, "run_times": ["r²SCAN ground state, with core levels and field gradients, in VASP, 2 runs (167 to 168 atoms): 827 to 902 s each on 16 vCPUs (AMD EPYC).", "r²SCAN single point with a core hole, and its absorption at that density, in VASP, 2 runs (167 to 168 atoms): 2,573 to 4,011 s each on 16 vCPUs (AMD EPYC).", "r²SCAN single point with half a core hole, and its absorption at that density, in VASP, 2 runs (167 to 168 atoms): 2,359 to 2,952 s each on 16 vCPUs (AMD EPYC, Intel Xeon).", "LAK single point with a core hole, and its absorption at that density, in VASP, 2 runs (167 to 168 atoms): 3,040 to 3,526 s each on 16 vCPUs (AMD EPYC, Intel Xeon).", "LAK ground state, with core levels and field gradients, in VASP, 2 runs (167 to 168 atoms): 783 to 821 s each on 16 vCPUs (AMD EPYC, Intel Xeon)."]}